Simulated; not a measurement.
{"formula": "AgSiBO4", "space_group": "I-4", "property": "phonon spectrum", "method": {"name": "harmonic phonons by finite displacements in r²SCAN", "program": "The DFT code for the forces and phonopy 4.13 for the interpolation, with our own scripts for the force constants and sums", "known_error": "In our tests of r²SCAN on insulators without moments, the highest optical frequency at Γ, without any longitudinal shift, was typically 1.3% from the measured one (91 crystals) and the entropy at 298 K 1.2% (62), with nine in ten within about 6 and 4%, but one soft polar mode was 30% too low."}, "notes": ["The force constants are from frozen waves at 10 distinct wavevectors, on a superlattice that is at least 13 Å across.", "The LO–TO splitting is from Born charges and ε∞ found by perturbation theory with r²SCAN.", "The optical frequencies at Γ are without the shift of the longitudinal modes.", "The sums over the modes are given whether or not the crystal survives to each temperature, and leave out anharmonicity and thermal expansion.", "An instability between the calculated wavevectors could be missed, as could a weak one to a uniform strain.", "The Debye temperature is that of a Debye spectrum with the same mean frequency, and can lie far from the usual one, which rests on the sound waves.", "The dispersion's lines are in the reciprocal axes of the conventional cell, and run from Γ up to the wave that doubles the primitive cell. A point with * is interpolated, which is least sure for the lowest branches, and can make a real mode imaginary. At ζ = 0 the longitudinal modes have their shift for that direction.", "Wavevectors q are in the reciprocal axes of the conventional cell.", "The remaining notes are on the crystal's structure and ground state.", "r²SCAN puts Cu's and Ag's filled d levels too high, so such a compound's gap is typically 0.8 to 1.5 eV too narrow, and can close."], "structure": {"cell": {"a": 4.757, "c": 6.935}, "sites": [["Ag", "2a", 0, 0, 0], ["Si", "2b", 0, 0, 0.5], ["B", "2c", 0, 0.5, 0.25], ["O", "8g", 0.1022, 0.2649, 0.3692]], "relaxed_in": "r²SCAN", "starting_structure": "a calculated one from the Alexandria database"}, "values": {"has_imaginary_modes": false, "highest_frequency_cm-1": 1138, "optical_frequencies_at_gamma_cm-1": [116, 125, 125, 229, 229, 391, 431, 495, 526, 558, 558, 842, 858, 858, 948, 967, 967, 1057], "highest_longitudinal_frequency_at_gamma_cm-1": 1138, "frequencies_at_zone_boundary_cm-1": {"q = (1/2, 0, 1/2)": [61, 83, 100, 123, 141, 237, 307, 338, 375, 433, 460, 506, 522, 556, 820, 854, 891, 952, 965, 1081, 1119], "q = (0, 0, 1)": [65, 65, 84, 137, 137, 337, 365, 365, 380, 429, 460, 460, 465, 572, 770, 898, 898, 962, 962, 1109, 1112], "q = (1/2, 1/2, 0)": [76, 84, 97, 148, 209, 245, 325, 343, 379, 403, 447, 473, 513, 614, 780, 871, 885, 948, 959, 1106, 1118]}, "dispersion_cm-1": {"(ζ, 0, 0)": {"ζ = 0": [0, 0, 0, 116, 125, 137, 229, 232, 391, 431, 495, 526, 558, 609, 842, 858, 873, 948, 967, 1057, 1138], "ζ = 1/4*": [48, 59, 94, 130, 144, 180, 223, 256, 393, 419, 486, 520, 551, 599, 836, 848, 881, 948, 968, 1073, 1129], "ζ = 1/2": [75, 87, 104, 129, 207, 247, 269, 311, 353, 421, 476, 505, 533, 580, 786, 866, 907, 951, 965, 1092, 1114], "ζ = 3/4*": [76, 88, 97, 125, 190, 308, 323, 348, 352, 438, 465, 480, 498, 569, 762, 888, 914, 958, 962, 1099, 1111], "ζ = 1": [65, 65, 84, 137, 137, 337, 365, 365, 380, 429, 460, 460, 465, 572, 770, 898, 898, 962, 962, 1109, 1112]}, "(ζ, ζ, 0)": {"ζ = 0": [0, 0, 0, 116, 125, 137, 229, 232, 391, 431, 495, 526, 558, 609, 842, 858, 873, 948, 967, 1057, 1138], "ζ = 1/8*": [40, 47, 79, 120, 138, 154, 226, 243, 392, 426, 490, 522, 552, 612, 842, 852, 871, 948, 966, 1066, 1135], "ζ = 1/4": [65, 73, 108, 142, 162, 209, 226, 286, 391, 412, 477, 510, 537, 615, 817, 855, 877, 948, 963, 1084, 1129], "ζ = 3/8*": [73, 91, 96, 150, 196, 230, 283, 340, 380, 398, 467, 481, 522, 615, 790, 866, 883, 948, 961, 1100, 1122], "ζ = 1/2": [76, 84, 97, 148, 209, 245, 325, 343, 379, 403, 447, 473, 513, 614, 780, 871, 885, 948, 959, 1106, 1118]}, "(0, 0, ζ)": {"ζ = 0": [0, 0, 0, 125, 125, 131, 229, 229, 391, 431, 521, 558, 558, 563, 852, 858, 858, 967, 967, 1057, 1119], "ζ = 1/4*": [35, 35, 69, 133, 133, 147, 240, 240, 392, 431, 515, 548, 548, 566, 839, 864, 864, 966, 966, 1065, 1119], "ζ = 1/2": [53, 53, 88, 142, 142, 213, 279, 279, 396, 430, 500, 521, 521, 571, 808, 879, 879, 964, 964, 1083, 1118], "ζ = 3/4*": [62, 62, 86, 139, 139, 290, 333, 333, 395, 429, 477, 484, 484, 573, 781, 893, 893, 963, 963, 1099, 1116], "ζ = 1": [65, 65, 84, 137, 137, 337, 365, 365, 380, 429, 460, 460, 465, 572, 770, 898, 898, 962, 962, 1109, 1112]}}, "density_of_states": {"bin_width_cm-1": 100, "percent_of_modes": [12, 12, 10, 10, 11, 11, 1, 3, 9, 11, 4, 5]}, "mean_frequency_cm-1": 522, "mean_frequency_by_element_cm-1": {"Ag": 98, "Si": 590, "B": 801, "O": 541}, "debye_temperature_of_the_mean_frequency_K": 1001, "widest_gap_cm-1": 141, "branch_groups": [{"branches": 3, "range_cm-1": [0, 109], "kinetic_energy_percent": {"Ag": 87}}, {"branches": 11, "range_cm-1": [115, 616], "kinetic_energy_percent": {"O": 75, "Si": 17}}, {"branches": 3, "range_cm-1": [757, 916], "kinetic_energy_percent": {"B": 62, "O": 22, "Si": 16}}, {"branches": 2, "range_cm-1": [947, 968], "kinetic_energy_percent": {"O": 72, "Si": 18, "B": 10}}, {"branches": 2, "range_cm-1": [1057, 1138], "kinetic_energy_percent": {"O": 71, "B": 19, "Si": 10}}], "zero_point_energy_meV_per_atom": 97.1, "vibrational_free_energy_meV_per_atom": {"50 K": 97, "100 K": 95, "200 K": 87, "298 K": 74, "600 K": 3, "1000 K": -142}, "vibrational_entropy_J_per_K_mol_atoms": {"50 K": 1.4, "100 K": 4.5, "200 K": 10.6, "298 K": 15.9, "600 K": 28.9, "1000 K": 40.3}, "isochoric_heat_capacity_J_per_K_mol_atoms": {"50 K": 2.9, "100 K": 6.3, "200 K": 11.5, "298 K": 15.3, "600 K": 21.2, "1000 K": 23.4}, "isochoric_specific_heat_at_298_K_J_per_g_K": 0.51, "mean_on_site_force_constant_N_per_m": {"Ag": 76, "Si": 721, "B": 446, "O": 372}, "rms_displacement_along_one_axis_at_298_K_Å": {"Ag": 0.098, "Si": 0.062, "B": 0.071, "O": 0.085}, "rms_displacement_along_one_axis_at_0_K_Å": {"Ag": 0.042, "Si": 0.039, "B": 0.051, "O": 0.055}, "rms_displacement_by_axis_at_298_K_Å": {"Ag": {"c": 0.111, "perpendicular to c": 0.091}, "Si": {"c": 0.064, "perpendicular to c": 0.061}, "B": {"c": 0.073, "perpendicular to c": 0.071}, "O": {"c": 0.092, "perpendicular to c": 0.082}}}, "ground_state": {"method": "r²SCAN", "program": "dft", "energy_above_hull_meV_per_atom": 40, "magnetic_order": "none"}, "notes_on_the_results": {"notes": ["The zone's boundary is listed only where a wave doubles the cell. The softest mode there has 74% of its kinetic energy on Ag and 18% on O, and moves the atoms mostly along c. Ag moves furthest."]}, "run_times": {"this_property": ["r²SCAN single point, 51 runs: from 11 s (7 atoms, 256 k-points) to 28 s (14 atoms, 128 k-points) on 4 vCPUs (Intel Xeon), summing to 19 min.", "r²SCAN single point, 66 runs (28 atoms, 64 k-points): 7 to 22 s each on 16 vCPUs, summing to 14 min.", "r²SCAN DFPT permittivity and Born charges with their ground state (7 atoms, 5×5×5 k-mesh, further k-points of its own for the field's response): 17 s on 4 vCPUs (Intel Xeon).", "phonopy, phonon spectrum and thermal properties from given force constants (7 atoms): 4 s on 4 vCPUs (Intel Xeon).", "phonopy, phonon density of states from given force constants (7 atoms): 3 s on 4 vCPUs (Intel Xeon).", "phonopy, phonon dispersion from given force constants (7 atoms): 1 s on 4 vCPUs (Intel Xeon).", "Together these used 4.9 vCPU-hours."]}}